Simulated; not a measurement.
{"formula": "CaY2Te3", "space_group": "P-3m1", "property": "Bader charges", "method": {"name": "r²SCAN+rVV10, with Bader's analysis of the density", "program": "our DFT code", "known_error": "In our tests on over 100 crystals, our DFT code's and VASP's mean charges of an element differed by 0.01 e in the median, and by about 0.3 e at most, in perchlorates, where our DFT code's match a calculation with all the electrons."}, "notes": ["Sites are numbered by element in the order of the structure's list, and are given only where an element's atoms differ by 0.05 e or more.", "A Bader charge is not an oxidation state: in a salt it's usually smaller, and in an alloy it also counts how the atoms share the space.", "Our own script averages the atoms' charges, and gives any maximum of the density on a bond between two like atoms of a non-metal or metalloid to those atoms.", "Electrons between the atoms, as in an electride, count as an atom's unless the density has a maximum there.", "The values leave out spin–orbit coupling."], "values": {"mean_charges_e": {"Ca": 1.44, "Y": 1.64, "Te": -1.57}, "charges_of_unlike_sites_e": {"Te1": -1.71, "Te2": -1.51}, "mean_basin_volumes_Å3": {"Ca": 14.6, "Y": 17.4, "Te": 43.1}}, "structure": {"cell": {"a": 4.392, "c": 10.695}, "sites": [["Ca", "1a", 0, 0, 0], ["Y", "2d", "1/3", "2/3", 0.3454], ["Te", "1b", 0, 0, 0.5], ["Te", "2d", "1/3", "2/3", 0.8274]], "relaxed_in": "r²SCAN+rVV10", "starting_structure": "a calculated one from the Open Quantum Materials Database"}, "ground_state": {"method": "r²SCAN+rVV10", "program": "our DFT code", "energy_above_hull_meV_per_atom": 19, "magnetic_order": "none"}, "run_times": {"this_property": ["Our DFT code, r²SCAN+rVV10 single point with Bader charges (6 atoms, 605 k-points): 19 s on 4 vCPUs (AMD EPYC)."]}}